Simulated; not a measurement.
{"material": "amorphous Si₇₉P₂₁ oxide", "family": "silicate glasses and oxynitrides", "design": {"base": "Si", "second": "P", "second_percent": 21, "third": null, "third_percent": 0, "fourth": null, "fourth_percent": 0, "nitrogen": 0}, "nominal_atomic_percent": {"O": 67.79, "P": 6.76, "Si": 25.44}, "method": "The learned potential PET-MAD-S 1.6 cooled 6 melts of about 99 atoms (starting temperature 4400 to 4500 K) at 96 to 99 K/ps, with its pressure corrected to DFT's, to 45% of their starting temperature, and then to 300 K in a few ps. r²SCAN+rVV10 then relaxed each glass's atoms and volume at 0 K. Springs kept the hot anions from pairing. So fast a quench leaves more disorder than a real glass has, and the composition may really crystallise or unmix. VASP then calculated the cells in r²SCAN+rVV10 at one k-point, without spin. A learned potential proposes how the ions follow a strain or a field, and directions in which it slides are pinned. That can leave one cell's modulus a fifth too high. The moduli are Voigt's averages, an upper bound. Neighbours are counted within 1.32 times the cation's usual distance to its three nearest anions, and their means are over the cations. The mean bond length averages each kind of bond's median. The formation energy is from the elements' crystals and molecules, with no correction. The electrons' responses are plain r²SCAN's. The spectrum is of independent electrons on a finer mesh, with the empty bands raised by HSE06's shift. Tauc's line is fitted where α is 30,000 to 200,000 per cm, and no gap is given where it ends well below the cells' lowest transitions. The index is at 633 nm, from ε∞ in a finite field, with that spectrum's dispersion.", "check_against_measurements": {"summary": "Against measurements on dense films and bulk glasses of oxides and oxynitrides, this method's mean error, and its root-mean-square error in a change, were: density 1% low and 5% (45 cases); Young's modulus 18% low and 21% (29 cases); index 1% high and 3% (34 cases); dielectric constant κ 3% low and 37% (76 cases); Tauc gap 13% low and 23% (31 cases, and 1 with no value). Over amorphous materials of all sorts, they were 1% high and 2% for 50 bond lengths, and 1% high and 13% for 53 coordination numbers. No formation energy or thermal conductivity was compared.", "properties": {"density": {"bar": "met", "least_change_taken_as_resolved": "12%"}, "Young's modulus": {"bar": "missed, with an error in a change of 21% (23% among films), against a bar of 11% and 64% for predicting no change", "least_change_taken_as_resolved": "26%"}, "refractive index": {"bar": "missed, with an error in a change of 4.1% among films, against a bar of 3.5% and 19% for predicting no change", "least_change_taken_as_resolved": "7%"}, "dielectric constant κ": {"bar": "missed, with an error in a change of 37% (45% among films), against a bar of 15% and 90% for predicting no change", "least_change_taken_as_resolved": "57%"}, "Tauc gap": {"bar": "missed, with an error in a change of 23%, against a bar of 9% and 39% for predicting no change", "least_change_taken_as_resolved": "26%"}, "mean bond length": {"bar": "missed, with an error in a change of 2.7% among films, against a bar of 2% and 22% for predicting no change", "least_change_taken_as_resolved": "4%"}, "mean coordination number": {"bar": "missed, with an error in a change of 13% (15% among films), against a bar of 10% and 69% for predicting no change", "least_change_taken_as_resolved": "17%"}}}, "density_g_per_cm3": {"mean": 2.37, "standard_error": 0.038, "cells": 6}, "youngs_modulus_gpa": {"mean": 67.813, "standard_error": 2.646, "cells": 6}, "refractive_index": {"mean": 1.495, "standard_error": 0.012, "cells": 4}, "static_dielectric_constant": {"mean": 4.18, "standard_error": 0.149, "cells": 4}, "tauc_gap_ev": {"mean": 7.885, "standard_error": 0.068, "cells": 4}, "mean_coordination": {"mean": 4.016, "standard_error": 0.007, "cells": 6}, "mean_bond_length_angstrom": {"mean": 1.606, "standard_error": 0.002, "cells": 6}, "formation_energy_ev_per_atom": {"mean": -2.806, "standard_error": 0.009, "cells": 6}, "neighbours": {"O": {"P": {"number": 0.396, "median_distance_angstrom": 1.557}, "Si": {"number": 1.512, "median_distance_angstrom": 1.619}}, "P": {"O": {"number": 4.0, "median_distance_angstrom": 1.557}}, "Si": {"O": {"number": 4.02, "median_distance_angstrom": 1.619}}}, "spectrum": {"note": "Near and below the gap it includes the defect states that so fast a quench leaves.", "photon_energy_ev": [6.9, 7.4, 7.9, 8.4, 8.9, 9.4, 9.9, 10.4, 10.9], "epsilon_2": [0.007, 0.022, 0.056, 0.105, 0.206, 0.436, 0.806, 1.179, 1.635]}, "notes_on_the_results": {"remarks": ["HSE06's highest filled and lowest empty levels at Γ, which may be a defect's, lie 5.22, 6.36, 6.42, 5.75 eV apart in the cells. It puts the six levels on each side of the gap 1.14 eV further apart, on average, than r²SCAN does.", "Tauc's line is fitted to the cells' mean r²SCAN spectrum of independent electrons, raised by that much, where α is 30,000 to 200,000 cm⁻¹. α first reaches 10,000 cm⁻¹ at 7.70 eV and 100,000 cm⁻¹ at 9.35 eV.", "The cells' own indices are 1.509, 1.464, 1.519, 1.486, and those cells' mean density is 2.380 g/cm³."]}, "run_times": ["melt and quench on the learned potential PET-MAD-S 1.6, 6 runs (96 to 103 atoms): 3,487 to 7,822 s each on 4 vCPUs (AMD EPYC, Intel Xeon).", "r²SCAN+rVV10 relaxation in VASP, 6 runs (96 to 103 atoms): 222 to 400 s each on 16 vCPUs (AMD EPYC, Intel Xeon).", "r²SCAN response to a field in VASP, 4 runs (96 to 103 atoms): 679 to 1,513 s each on 16 vCPUs (AMD EPYC, Intel Xeon).", "r²SCAN+rVV10 force constants in VASP, 4 runs (96 to 103 atoms): 405 to 556 s each on 16 vCPUs (AMD EPYC, Intel Xeon).", "r²SCAN+rVV10 elastic constants in VASP, 6 runs (96 to 103 atoms): 560 to 1,078 s each on 16 vCPUs (AMD EPYC, Intel Xeon).", "HSE06 levels in VASP, 4 runs (96 to 103 atoms): 90 to 153 s each on 16 vCPUs (AMD EPYC).", "r²SCAN optical spectrum in VASP, 4 runs (96 to 103 atoms): 426 to 744 s each on 16 vCPUs (AMD EPYC, Intel Xeon).", "r²SCAN response to a field in VASP (again, by damped steps, as the Born charges had missed their sum rule), 2 runs (99 to 103 atoms): 1,338 to 1,549 s each on 16 vCPUs (AMD EPYC, Intel Xeon)."]}